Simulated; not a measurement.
{"formula": "InAs", "space_group": "P6_3mc", "property": "Seebeck coefficient against doping and temperature", "of": {"carriers": "holes"}, "method": {"name": "Boltzmann equation at a constant relaxation time, on r²SCAN's bands with spin–orbit coupling and without rVV10", "program": "The DFT code and BoltzTraP2 26.3.1", "known_error": "In our tests on six undoped semimetals at 300 K, it had the wrong sign in four, and missed the measured coefficients by 9 to 177 μV/K. In later tests with the DFT code on ScAs and WSi₂, whose bands overlap by over 1 eV, it had the right signs, and missed their small coefficients by up to 7 μV/K. In our tests on 18 doped crystals with gaps under 1 eV in r²SCAN, it missed 76 measured coefficients by 24 μV/K in the median, and nine in ten by under 100."}, "notes": ["BoltzTraP2 interpolated the bands from 76 k-points that symmetry leaves distinct, and misses further points near the edges by about 3 meV.", "The undoped values hang on the gap, and the coefficient above all on the assumption that electrons and holes have the same relaxation time. At 300 K they hold only for a perfect crystal, since a real one's defects can outnumber so few carriers.", "Each mass is that of one parabolic band with as many holes and the same conductivity or Seebeck coefficient. Those are of the holes alone, and count the undoped crystal's own among them.", "The values without an axis are for grains of all orientations side by side.", "While one sign of carrier conducts, the coefficient depends on how the relaxation time changes with energy, and not on its length. The second set of values has scattering in proportion to the density of states, which in doped crystals missed measurements by more, nearly always falling short, and sometimes had the wrong sign.", "Doping only moves the Fermi level in the static crystal's bands, which is crude at 10²¹ per cm³. Phonon drag and polarons are left out, and whether the crystal can be so doped or so heated isn't calculated."], "caution": "Some of these results are doubtful; see the notes after them.", "values": {"net_doping_per_cm3": [1e+18, 1e+19, 1e+20, 1e+21], "seebeck_coefficient_microvolt_per_K": {"300 K": [287, 225, 100, 38], "600 K": [-85, 244, 173, 73], "900 K": [-94, 76, 224, 104]}, "seebeck_coefficient_with_scattering_by_density_of_states_microvolt_per_K": {"300 K": [-289, -12, 55, 16], "600 K": [-99, -204, -31, 32], "900 K": [-60, -114, -175, 41]}, "seebeck_coefficient_by_axis_microvolt_per_K": {"a": {"300 K": [289, 215, 97, 37], "600 K": [-77, 244, 170, 71], "900 K": [-87, 86, 221, 102]}, "c": {"300 K": [278, 255, 108, 41], "600 K": [-104, 243, 180, 77], "900 K": [-108, 55, 231, 109]}}, "conductivity_over_relaxation_time_1e18_per_ohm_m_s": {"300 K": [0.064, 0.48, 3.9, 33], "600 K": [0.41, 0.49, 3.8, 33], "900 K": [1.2, 0.87, 3.7, 33]}, "conductivity_over_relaxation_time_by_axis_1e18_per_ohm_m_s": {"a": {"300 K": [0.075, 0.55, 4.1, 34], "600 K": [0.42, 0.53, 4.0, 34], "900 K": [1.2, 0.89, 3.9, 34]}, "c": {"300 K": [0.043, 0.34, 3.4, 31], "600 K": [0.39, 0.41, 3.4, 31], "900 K": [1.2, 0.82, 3.3, 32]}}, "undoped_seebeck_coefficient_microvolt_per_K": {"300 K": -173, "600 K": -120, "900 K": -104}, "undoped_seebeck_coefficient_with_scattering_by_density_of_states_microvolt_per_K": {"300 K": -144, "600 K": -71, "900 K": -52}, "undoped_seebeck_coefficient_by_axis_microvolt_per_K": {"a": {"300 K": -167, "600 K": -114, "900 K": -98}, "c": {"300 K": -187, "600 K": -131, "900 K": -116}}, "undoped_conductivity_over_relaxation_time_1e18_per_ohm_m_s": {"300 K": 0.089, "600 K": 0.55, "900 K": 1.3}, "undoped_conductivity_over_relaxation_time_by_axis_1e18_per_ohm_m_s": {"a": {"300 K": 0.093, "600 K": 0.56, "900 K": 1.3}, "c": {"300 K": 0.083, "600 K": 0.54, "900 K": 1.3}}, "undoped_carriers_of_each_sign_per_cm3": {"300 K": 7.4e+16, "600 K": 7.5e+17, "900 K": 2.4e+18}, "fermi_level_below_the_valence_band_top_eV": {"300 K": [-0.05, 0.02, 0.12, 0.4], "600 K": [-0.16, -0.05, 0.09, 0.39], "900 K": [-0.24, -0.14, 0.05, 0.38]}, "conductivity_mass_in_electron_masses": {"300 K": [0.51, 0.59, 0.72, 0.85], "600 K": [0.68, 0.69, 0.74, 0.85], "900 K": [0.74, 0.74, 0.77, 0.85]}, "seebeck_mass_in_electron_masses": {"300 K": [0.47, 0.56, 0.77, 1.3], "600 K": [0.71, 0.73, 0.82, 1.3], "900 K": [0.85, 0.85, 0.91, 1.3]}, "highest_power_factor_over_relaxation_time_1e10_W_per_m_K2_s": {"300 K": 4.8, "600 K": 18, "900 K": 36}, "doping_at_that_power_factor_per_cm3": {"300 K": 1e+21, "600 K": 1e+21, "900 K": 1e+21}, "seebeck_coefficient_at_that_power_factor_microvolt_per_K": {"300 K": 38, "600 K": 73, "900 K": 104}, "with_a_coefficient_of_at_least_100_microvolt_per_K": {"highest_power_factor_over_relaxation_time_1e10_W_per_m_K2_s": {"300 K": 3.9, "600 K": 14}, "doping_at_that_power_factor_per_cm3": {"300 K": 9e+19, "600 K": 4e+20}, "seebeck_coefficient_at_that_power_factor_microvolt_per_K": {"300 K": 104, "600 K": 100}}, "gap_of_these_bands_eV": 0.11}, "structure": {"cell": {"a": 4.291, "c": 7.054}, "sites": [["In", "2b", "1/3", "2/3", 0], ["As", "2b", "1/3", "2/3", 0.3743]], "relaxed_in": "r²SCAN+rVV10", "starting_structure": "a calculated one from the Open Quantum Materials Database"}, "ground_state": {"method": "r²SCAN+rVV10", "program": "dft", "energy_above_hull_meV_per_atom": 7, "magnetic_order": "none"}, "notes_on_the_results": {"notes": ["The undoped crystal's own electrons and holes change the coefficient by 10 μV/K or more up to 10¹⁸ per cm³ at 300 K, up to 10¹⁹ at 600 K and up to 10¹⁹ at 900 K, and the second set's often at heavier doping and lower temperature too. Those values, of which some even have their sign reversed, hang on the gap, and on giving electrons and holes the same relaxation time. r²SCAN usually makes a gap too narrow. HSE06 gives these bands a gap of 0.36 eV.", "The bands have a gap of 0.11 eV, against a gap of 0.21 eV without spin–orbit coupling. A narrow gap or an overlap can change much with the method, and these results with it.", "Within 0.3 eV of their top, the valence bands have maxima at Γ (one valley) and at Γ (one valley, 0.08 eV lower).", "The highest power factor is sought among the dopings of 10¹⁷ to 10²¹ per cm³ that give the coefficient the carriers' own sign, and leave the Fermi level within 0.5 eV of the gap. At 300, 600 and 900 K it is still rising at one of those limits. At 300 and 600 K its coefficient is under 100 μV/K in size, so the carriers' own conduction of heat would leave a poor thermoelectric.", "The remaining notes are on the crystal's structure and ground state.", "The crystal lies 7 meV per atom above another structure of this formula, a measured one (COD 1537448) in space group F-43m.", "In r²SCAN+rVV10, a gap as narrow as this crystal's is often half the real one, or less."]}, "run_times": {"this_property": ["r²SCAN single point, 2 runs (4 atoms): 6 s (108 k-points) and 10 s (486 k-points) on 4 vCPUs (Intel Xeon).", "r²SCAN single point with band energies, 2 runs (4 atoms, 245 k-points): 6 s (bands at 3 k-points) and 14 s (bands at 112 k-points) on 4 vCPUs (Intel Xeon).", "r²SCAN+SOC single point with band energies, 4 runs (4 atoms, 196 k-points): from 25 s (bands at 48 k-points) to 38 s (bands at 40 k-points) on 4 vCPUs (Intel Xeon), summing to 2.0 min.", "BoltzTraP2, band interpolation and Boltzmann transport (4 atoms, 12 bands, 76 irreducible k-points): 14 s on 4 vCPUs (AMD EPYC).", "BoltzTraP2, band interpolation and search for valleys (4 atoms, 12 bands, 76 irreducible k-points): 11 s on 4 vCPUs (AMD EPYC).", "Together these used 12 vCPU-minutes."]}}